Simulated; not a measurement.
{"series": "A metal's adatom takes a ligand from the terrace and desorbs (the metal and its face: Ru on Ru(0001); the element that it takes: Cl; the atoms of that element that it already has: 3; its other ligands, which are O atoms: 0)", "what_changes": "the atoms of that element on the cell's terrace", "about": "These values are gathered from the members' own records, and the series may have further members that aren't given here. A pair of members is compared in the methods that have both. The methods disagree on it if two put it in opposite orders, each by more than any stated margin, and it's otherwise too close to tell if one is within that margin. Signs are counted likewise. A percentage is null where the mean size is within the margin. Agreement between methods doesn't show that they're right.", "quantities": [{"quantity": "the barrier to the ligand's uptake, from the lowest earlier minimum, in eV", "methods_and_checks": ["Plane-wave PAW DFT on slabs in the DFT code, with no zero-point terms. A learned potential proposed the structures, r²SCAN+rVV10 converged them, and any other method is a single point on those. This sort of step hasn't been checked against measurements. In a related check of 14 measured bonds of H, O, Cl and I atoms to metals, r²SCAN+rVV10 overbound by a mean 12% (28% in the four with a halogen), where RPBE erred by 5%. RPBE has no dispersion term, so can put a state that dispersion binds, as it does a large adsorbed molecule, far too high. The methods' agreement is therefore also counted without it. Each member's path starts from just one arrangement. So a difference of several tenths of an eV, or as much as a barrier itself, may only reflect the side from which the ligand comes, or a missed path."], "members": [{"member": "1", "note": "No path was found. It counts from a form of the surface 0.40 eV below the prepared one."}, {"member": "4", "note": "Its own record lists a doubt. It counts from a form of the surface 0.24 eV below the prepared one. The barrier's saddle is that of the approach across the terrace, with the new bond's atoms still 3.8 Å apart. The barrier counts from before a move of 1.8 Å to the path's start, whose own saddle wasn't located. Its path ends 0.15 eV above the lowest adsorbed product found. ", "r²SCAN+rVV10": 0.37, "rev-vdW-DF2": 0.28, "RPBE": 0.37}, {"member": "6", "note": "Its own record lists a doubt. At the barrier's saddle another adsorbed Cl moves most.", "r²SCAN+rVV10": 0.0, "rev-vdW-DF2": 0.0, "RPBE": 0.0}], "agreement": {"margin": 0.03, "all methods but RPBE": {"on_each_member's_sign": {"agree": 1, "disagree": 0, "too_close_to_tell": 1}, "on_each_pair's_order": {"agree": 1, "disagree": 0}}, "all methods": {"on_each_member's_sign": {"agree": 1, "disagree": 0, "too_close_to_tell": 1}, "on_each_pair's_order": {"agree": 1, "disagree": 0}}, "rev-vdW-DF2 against r²SCAN+rVV10": {"on_each_member's_sign": {"agree": 1, "disagree": 0, "too_close_to_tell": 1}, "on_each_pair's_order": {"agree": 1, "disagree": 0}, "mean_difference": -0.045, "mean_absolute_difference_as_percent_of_the_mean_size": 24.3, "mean_absolute_difference_in_changes_between_members_as_percent_of_their_mean_size": 24.3}, "RPBE against r²SCAN+rVV10": {"on_each_member's_sign": {"agree": 1, "disagree": 0, "too_close_to_tell": 1}, "on_each_pair's_order": {"agree": 1, "disagree": 0}, "mean_difference": 0.0, "mean_absolute_difference_as_percent_of_the_mean_size": 0.0, "mean_absolute_difference_in_changes_between_members_as_percent_of_their_mean_size": 0.0}}}, {"quantity": "the reaction energy of the ligand's uptake, to the lowest adsorbed product found, in eV", "methods_and_checks": ["Plane-wave PAW DFT on slabs in the DFT code, with no zero-point terms. A learned potential proposed the structures, r²SCAN+rVV10 converged them, and any other method is a single point on those. This sort of step hasn't been checked against measurements. In a related check of 14 measured bonds of H, O, Cl and I atoms to metals, r²SCAN+rVV10 overbound by a mean 12% (28% in the four with a halogen), where RPBE erred by 5%. RPBE has no dispersion term, so can put a state that dispersion binds, as it does a large adsorbed molecule, far too high. The methods' agreement is therefore also counted without it."], "members": [{"member": "1", "note": "Its own record lists a doubt. It counts from a form of the surface 0.40 eV below the prepared one.", "r²SCAN+rVV10": 0.19, "rev-vdW-DF2": 0.12, "RPBE": 0.19}, {"member": "4", "note": "Its own record lists a doubt. It counts from a form of the surface 0.24 eV below the prepared one.", "r²SCAN+rVV10": -0.17, "rev-vdW-DF2": -0.3, "RPBE": -0.22}, {"member": "6", "note": "Its own record lists a doubt.", "r²SCAN+rVV10": -0.48, "rev-vdW-DF2": -0.41, "RPBE": -0.36}], "agreement": {"margin": 0.03, "all methods but RPBE": {"on_each_member's_sign": {"agree": 3, "disagree": 0}, "on_each_pair's_order": {"agree": 3, "disagree": 0}}, "all methods": {"on_each_member's_sign": {"agree": 3, "disagree": 0}, "on_each_pair's_order": {"agree": 3, "disagree": 0}}, "rev-vdW-DF2 against r²SCAN+rVV10": {"on_each_member's_sign": {"agree": 3, "disagree": 0}, "on_each_pair's_order": {"agree": 3, "disagree": 0}, "mean_difference": -0.0433, "mean_absolute_difference_as_percent_of_the_mean_size": 32.1, "mean_absolute_difference_in_changes_between_members_as_percent_of_their_mean_size": 29.9}, "RPBE against r²SCAN+rVV10": {"on_each_member's_sign": {"agree": 3, "disagree": 0}, "on_each_pair's_order": {"agree": 3, "disagree": 0}, "mean_difference": 0.0233, "mean_absolute_difference_as_percent_of_the_mean_size": 20.2, "mean_absolute_difference_in_changes_between_members_as_percent_of_their_mean_size": 25.4}}}, {"quantity": "the desorption energy of the lowest adsorbed product found, in eV", "methods_and_checks": ["Plane-wave PAW DFT on slabs in the DFT code, with no zero-point terms. A learned potential proposed the structures, r²SCAN+rVV10 converged them, and any other method is a single point on those. This sort of step hasn't been checked against measurements. In a related check of 14 measured bonds of H, O, Cl and I atoms to metals, r²SCAN+rVV10 overbound by a mean 12% (28% in the four with a halogen), where RPBE erred by 5%. RPBE has no dispersion term, so can put a state that dispersion binds, as it does a large adsorbed molecule, far too high. The methods' agreement is therefore also counted without it."], "members": [{"member": "1", "note": "Its own record lists a doubt.", "r²SCAN+rVV10": 6.67, "rev-vdW-DF2": 6.35, "RPBE": 3.98}, {"member": "4", "note": "Its own record lists a doubt.", "r²SCAN+rVV10": 6.55, "rev-vdW-DF2": 6.26, "RPBE": 3.72}, {"member": "6", "note": "Its own record lists a doubt.", "r²SCAN+rVV10": 5.0, "rev-vdW-DF2": 4.91, "RPBE": 2.4}], "agreement": {"margin": 0.03, "all methods but RPBE": {"on_each_member's_sign": {"agree": 3, "disagree": 0}, "on_each_pair's_order": {"agree": 3, "disagree": 0}}, "all methods": {"on_each_member's_sign": {"agree": 3, "disagree": 0}, "on_each_pair's_order": {"agree": 3, "disagree": 0}}, "rev-vdW-DF2 against r²SCAN+rVV10": {"on_each_member's_sign": {"agree": 3, "disagree": 0}, "on_each_pair's_order": {"agree": 3, "disagree": 0}, "mean_difference": -0.233, "mean_absolute_difference_as_percent_of_the_mean_size": 3.8, "mean_absolute_difference_in_changes_between_members_as_percent_of_their_mean_size": 13.8}, "RPBE against r²SCAN+rVV10": {"on_each_member's_sign": {"agree": 3, "disagree": 0}, "on_each_pair's_order": {"agree": 3, "disagree": 0}, "mean_difference": -2.71, "mean_absolute_difference_as_percent_of_the_mean_size": 44.6, "mean_absolute_difference_in_changes_between_members_as_percent_of_their_mean_size": 13.8}}}, {"quantity": "the reaction energy, to the product in the gas, in eV", "methods_and_checks": ["Plane-wave PAW DFT on slabs in the DFT code, with no zero-point terms. A learned potential proposed the structures, r²SCAN+rVV10 converged them, and any other method is a single point on those. This sort of step hasn't been checked against measurements. In a related check of 14 measured bonds of H, O, Cl and I atoms to metals, r²SCAN+rVV10 overbound by a mean 12% (28% in the four with a halogen), where RPBE erred by 5%. RPBE has no dispersion term, so can put a state that dispersion binds, as it does a large adsorbed molecule, far too high. The methods' agreement is therefore also counted without it."], "members": [{"member": "1", "note": "Its own record lists a doubt. It counts from a form of the surface 0.40 eV below the prepared one.", "r²SCAN+rVV10": 6.85, "rev-vdW-DF2": 6.46, "RPBE": 4.18}, {"member": "4", "note": "Its own record lists a doubt. It counts from a form of the surface 0.24 eV below the prepared one.", "r²SCAN+rVV10": 6.38, "rev-vdW-DF2": 5.96, "RPBE": 3.51}, {"member": "6", "note": "Its own record lists a doubt.", "r²SCAN+rVV10": 4.52, "rev-vdW-DF2": 4.5, "RPBE": 2.04}], "agreement": {"margin": 0.03, "all methods but RPBE": {"on_each_member's_sign": {"agree": 3, "disagree": 0}, "on_each_pair's_order": {"agree": 3, "disagree": 0}}, "all methods": {"on_each_member's_sign": {"agree": 3, "disagree": 0}, "on_each_pair's_order": {"agree": 3, "disagree": 0}}, "rev-vdW-DF2 against r²SCAN+rVV10": {"on_each_member's_sign": {"agree": 3, "disagree": 0}, "on_each_pair's_order": {"agree": 3, "disagree": 0}, "mean_difference": -0.277, "mean_absolute_difference_as_percent_of_the_mean_size": 4.7, "mean_absolute_difference_in_changes_between_members_as_percent_of_their_mean_size": 17.2}, "RPBE against r²SCAN+rVV10": {"on_each_member's_sign": {"agree": 3, "disagree": 0}, "on_each_pair's_order": {"agree": 3, "disagree": 0}, "mean_difference": -2.67, "mean_absolute_difference_as_percent_of_the_mean_size": 45.2, "mean_absolute_difference_in_changes_between_members_as_percent_of_their_mean_size": 16.7}}}]}